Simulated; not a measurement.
{"formula": "Sr4CaSi3", "space_group": "I4/mcm", "property": "electric field gradients and quadrupole couplings", "method": {"name": "r²SCAN", "program": "dft", "known_error": "In our tests on 74 crystals, 83 quadrupole couplings of various elements lay typically 10% from the measured ones, and within 25% four times in five, though small ones can be far off."}, "notes": ["The gradients are for atoms at rest. Vzz is the tensor's principal value of largest size. A coupling is the size of eQVzz/h, for the isotope's tabulated quadrupole moment Q (Stone, IAEA, INDC(NDS)-0833, 2021). A site's number counts its element's sites in the structure's order."], "caution": "Some of these results are doubtful; see the notes after them.", "structure": {"cell": {"a": 7.945, "c": 15.907}, "sites": [["Sr", "16l", 0.1821, 0.6821, 0.1384], ["Ca", "4c", 0, 0, 0], ["Si", "4a", 0, 0, 0.25], ["Si", "8h", 0.3899, 0.8899, 0]], "relaxed_in": "r²SCAN", "starting_structure": "a calculated one from the Materials Project"}, "values": {"sites": {"Sr": {"Vzz_1e21_V_per_m2": 4.51, "asymmetry": 0.22, "isotope": "87Sr", "quadrupole_coupling_size_MHz": 33.2, "highest_NQR_line_MHz": 5.52}, "Ca": {"Vzz_1e21_V_per_m2": 4.91, "asymmetry": 0.0, "Vzz_axis": "along c", "isotope": "43Ca", "quadrupole_coupling_size_MHz": 4.84, "highest_NQR_line_MHz": 1.04}, "Si1": {"Vzz_1e21_V_per_m2": 0.35, "asymmetry": 0.0}, "Si2": {"Vzz_1e21_V_per_m2": 3.15, "asymmetry": 0.13}}}, "ground_state": {"method": "r²SCAN", "program": "dft", "energy_above_hull_meV_per_atom": 10, "magnetic_order": "none"}, "notes_on_the_results": {"notes": ["At Sr, Si1 and Si2, a coarser mesh of k-points may change the gradient by up to a quarter, or by 0.04 × 10²¹ V/m² where it is small.", "The remaining notes are on the crystal's structure and ground state.", "The ground state's bands, in r²SCAN, touch or overlap only slightly, and that functional can close a real gap."]}, "run_times": {"this_property": ["r²SCAN single point with electric field gradients, 2 runs (16 atoms): 10 s (200 k-points) and 15 s (392 k-points) on 16 vCPUs (AMD EPYC)."]}}